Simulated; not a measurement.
{"defect": "a dangling bond on Si, backed by three C", "passivant": "H", "place": "0.7 Å into the 4H-SiC from interface 1, the Si face, (0001), of 4H-SiC under nitrided SiO₂", "stack": "nitrided SiO₂ on the polar faces of 4H-SiC", "series": ["one dangling bond's passivants (at H183, a dangling bond on Si, backed by three C) in a stack of nitrided SiO₂ on the polar faces of 4H-SiC, by the passivant", "H on the dangling bonds in a stack of nitrided SiO₂ on the polar faces of 4H-SiC"], "model": "The clean cell has 283 atoms and is 11.1 × 11.1 Å in the plane. It repeats 15 Å of 4H-SiC and 12 Å of amorphous SiO₂, with no vacuum. In the plane the 4H-SiC has r²SCAN's lattice constant (a = 3.078 Å). The film is one small, fully bonded network of about 2.3 g/cm³, which stands in for the glass. It has five N atoms near interface 1, but its band edges and permittivity are taken as the pure oxide's. Interface 1 has six Si–O and five Si–N bonds to the film, with one C adatom on three Si. Interface 2 has three C–Si and three C–O bonds to the film, with eight threefold N atoms in place of C. The cell is one of 48 networks that were annealed by switching bonds under a model of springs, with three H atoms on chosen sorts of site. The learned potential PET-MAD relaxed the lowest, and r²SCAN chose among eight for a low energy, a clean gap, a small field in the channel and a usual density. The cell was aged until 47 anneals and pushes with PET-MAD proposed nothing that r²SCAN put 0.01 eV lower. r²SCAN then relaxed its atoms and its period. A real interface has many local structures, and this is only one.", "method": "Plane-wave PAW DFT in our DFT code, with waves that fade out about a cutoff of 510 eV and end at 561, the one k-point (¼, ¼, ¼) and 0.01 eV of Gaussian smearing. The meta-GGA r²SCAN and the screened hybrid HSE06 each relaxed all the atoms, at a fixed lattice. The learned potential PET-MAD, which knows no charge, relaxed 12 starts of the bare defect and 13 with the passivant, and proposed their forms. Rough neutral single points, and then the relaxed states' orbitals, suggested which charges could be stable with the Fermi level between about -1.6 and 4.7 eV on HSE06's scale below. No charge past ±4 was tried, nor past ±2 in a cell that differs from the clean one only by an O atom or an added H. r²SCAN relaxed the likeliest forms, and any that were built by rule, with the charge +1, 0 or −1 when bare and 0 with the passivant. In each charge that the passivated one held, it also relaxed any new form among the lowest two that another learned potential found from those forms and 32 or more distortions. HSE06 relaxed the lowest of them, and further starts. Each charge's lowest state was then solved again with a free spin and a search for lower electronic states. A charge counts only if it stays at the defect, and its periodic images are removed by this study's own solution of Komsa and Pasquarello's model for layered dielectrics. The single points are only of the charges that HSE06 holds. So small a cell can't show a shallow level. A layer's band edges are calculated apart, in the same functional on a k-mesh, and lined up by the potential at its inner atoms. They are the bulk material's, and lack a thin layer's confinement, though a monolayer's are those of the lone sheet. A crystal's have r²SCAN's shift from spin–orbit coupling, which nothing else has, and a glass's lie in the tails of its bands. No energy has vibrations or temperature.", "known_errors": "Against 10 measured activation energies of H₂'s reaction with dangling bonds and of the H's loss, with zero-point terms, HSE06 was 0.35 eV off on average (16% of their size). That missed our marks, but beat predicting no change between like cases. The others' mean misses were: HISS 0.36 eV (17%), r²SCAN 0.39 eV (18%). At the Si and Ge of a channel, its barriers counted from H₂ in the gas were on average 0.33 eV too low (21%), and its energies to free an H atom 0.48 eV too high (18%). Some of the measured barriers count from H₂ dissolved in the oxide, which could move that first error by 0.1 eV (6%) either way. Those are all in Si, SiGe, SiC or SiO₂, and no other material's, passivant's or step's energy was checked. r²SCAN's anharmonic X–H stretches were on average 2.6% from 12 measured ones, some of them on free surfaces. That failed our check, as it did no better between like cases than predicting no change. Against 10 measured levels of dangling bonds at Si and SiC under SiO₂, HSE06 was 0.58 eV off on average (28% of the gap). That failed our check, as it did no better between like cases than predicting no change. On Si its +1/0 levels were on average 0.31 eV too low (28%), and its 0/−1 levels 0.13 eV too high (12%). On SiC those of a C adatom over a second-layer C, which may not be the measured centre, were 2.01 eV too high (62%). On the hollow site, which was tried afterwards, its +1/0 level was 0.43 eV too low (13%), and its 0/−1 level 0.92 eV too high (28%). Against 46 measured levels of main-group defects in bulk crystals, placed in the middle of such stacks' channels, HSE06 gave a value for 43, and was 0.13 eV off on average (7% of the gap). That missed our marks, but beat predicting no change between like cases. Against 24 measured levels of transition metals placed likewise, HSE06 was 0.18 eV off on average (13% of the gap). That passed our check. Against 9 measured levels in insulators, which are less surely assigned, HSE06 gave a value for 7, and was 0.54 eV off on average (8% of the insulator's calculated gap), mostly too low. That missed our marks, but beat predicting no change between like cases. Against 36 measured valence offsets at insulators, HSE06 was 0.73 eV off on average (36% of their size), mostly too low. That missed our marks, but beat predicting no change between like cases. HSE06's isotropic hyperfine couplings were a median of 22% from 9 measured ones. That missed our marks, but beat predicting no change between like cases. A 4×4 k-mesh moved r²SCAN's formation energies of seven defects by up to 0.03 eV (about 1%) in a stack on Si that is 12 Å wide, and a Si vacancy's by 0.18 eV (about 5%) in one of 11 Å. The search for forms had one round unless the method says two, and it can miss a lower one, above all in a glass. After one round, a harder search put some charge over 0.1 eV lower in r²SCAN in 18 of 70 random defects, by 0.55 eV on average (19% of those formation energies) and up to 1.3. After two, a third round did so in 8 of 50 others, by 0.47 eV on average (23% of those formation energies) and up to 1.0. A state with fewer than two unpaired electrons had our DFT code's light search for lower electronic states, and its standard one lowered none of 180 such states. In 139 defects, VASP's r²SCAN levels on the same structures differed by 0.02 eV on average (0.8% of the first layer's HSE06 gap). In 73 cases drawn at random, a wider search from another seed found a passivated form over 0.1 eV lower in r²SCAN for 21, by up to 3.44 eV (74% of its binding energy). In 69 cases, VASP's r²SCAN binding energy on the same structures differed by 0.03 eV on average (0.5%).", "notes": ["The passivated site is the clean stack's own, which was built round this H.", "In each charge the search preferred forms in which the passivant stays as a cap on that atom. One with other bonds can be lower.", "The lone interstitial: In HSE06's charge +1 it brings the new bonds Si106–H284 and C121–H284. In HSE06's charge −1 it brings the new bonds Si76–H284, Si81–H284, Si87–H284 and Si116–H284.", "With the passivant: No other charge was run, as no form had an orbital at the defect that could take one in that range. This cell can't show a shallow level.", "With the passivant: The defect may have further levels in its own layer's wider gap, since a charge whose orbital lies in the bands of 4H-SiC can't be kept on it here.", "The interstitial H that some binding energies count from isn't at the named place in every charge. In HSE06 its charge −1 lies 7.1 Å into the 4H-SiC."], "conventions": "Edges, levels and orbitals count from each functional's own valence edge of 4H-SiC, where that layer comes nearest to the bare defect, though a lone interstitial inside that layer counts from the edge at its own place. A built-in field makes that edge vary with depth, which moves any energy that changes the charge. A binding energy is what it takes to remove the passivant, and a reaction energy is negative where passivation gives energy off. An energy at an edge or at mid-gap has the Fermi level there in 4H-SiC, and each defect in its lowest held charge. Atoms keep their numbers in the clean stack, added ones follow those, and z runs across the layers. Each near atom is at its periodic image nearest the defect, so a bond may cross the cell's edge. An IAO charge is an atom's charge in our DFT code's intrinsic atomic orbitals.", "band_edges_eV": {"HSE06": {"4H-SiC": {"valence": 0.0, "conduction": 3.13}, "amorphous SiO₂": {"valence": -2.55, "conduction": 4.92}}, "HISS": {"4H-SiC": {"valence": 0.0, "conduction": 3.67}, "amorphous SiO₂": {"valence": -2.93, "conduction": 5.61}}, "TASK": {"4H-SiC": {"valence": 0.0, "conduction": 2.96}, "amorphous SiO₂": {"valence": -2.38, "conduction": 6.11}}, "r²SCAN": {"4H-SiC": {"valence": 0.0, "conduction": 2.6}, "amorphous SiO₂": {"valence": -2.12, "conduction": 4.25}}, "G₀W₀ from HSE06, in the bulk crystal, on HSE06's scale, with no like correction to the defect's levels": {"known_error": "G₀W₀'s edges aren't shown to be better than the hybrids'. It has no vertex terms or vibrations, its gap of Si is 1.41 eV, or 26% over the 1.12 measured at room temperature, and a start from r²SCAN made seven crystals' gaps 6 to 15% narrower.", "4H-SiC": {"valence": -0.68, "conduction": 3.01}}}, "binding_energy_eV": {"against a free H atom": {"with both in charge 0": {"HSE06": 3.85, "HISS": 3.93, "r²SCAN": 3.89}, "at the valence edge": {"HSE06": 2.32, "HISS": 2.11, "r²SCAN": 2.82}, "at mid-gap": {"HSE06": 3.85, "HISS": 3.93, "r²SCAN": 3.89}, "at the conduction edge": {"HSE06": 3.55, "HISS": 3.56, "r²SCAN": 3.73}}, "against interstitial H, as found at one place 4.9 Å into the 4H-SiC": {"at the valence edge, where HSE06 gives that the charge +1": {"HSE06": 0.66, "r²SCAN": 1.5}, "at mid-gap, where HSE06 gives that the charge +1": {"HSE06": 3.77, "r²SCAN": 3.87}, "at the conduction edge, where HSE06 gives that the charge −1": {"HSE06": 2.33, "r²SCAN": 2.57}}}, "reaction_energy_at_mid-gap_eV": {"exchanging atoms with H₂ molecules": {"HSE06": -1.59, "HISS": -1.67, "r²SCAN": -1.55}}, "effect on the gap of 4H-SiC": {"bare, it has a deep level in the gap; with the passivant, it is neutral across the gap": ["HSE06", "HISS", "r²SCAN"]}, "lowest_held_charges_as_the_Fermi_level_rises_through_that_gap": {"bare": {"HSE06": ["+1", "0", "−1"], "HISS": ["+1", "0", "−1"], "TASK": ["+1", "0", "−1"], "r²SCAN": ["+1", "0", "−1"]}, "passivated": {"HSE06": ["0"], "HISS": ["0"], "r²SCAN": ["0"]}}, "charge_transition_levels_eV": {"bare": {"+1/0": {"HSE06": 1.54, "HISS": 1.82, "TASK": 1.16, "r²SCAN": 1.07}, "0/−1": {"HSE06": 2.83, "HISS": 3.31, "TASK": 2.61, "r²SCAN": 2.44}}, "passivated": "No deep level was found."}, "agreement_of_the_functionals": {"spread_of_the_binding_energy_at_mid-gap": "0.08 eV, or 2% of HSE06's binding energy", "all_give_the_reaction_with_the_elements_one_sign": true, "all_give_one_effect_on_the_gap": true}, "bare_at_mid-gap_in_HSE06": [{"charge": "0", "net_spin_moment_mu_B": 1, "atoms": [{"atom": "Si177", "bonds_angstrom": {"C163": 1.895, "C161": 1.901, "C164": 1.902}, "bond_angles_degrees": [109.5, 110.6, 111.8], "iao_charge": 0.75, "iao_charge_in_the_clean_stack": 0.9}], "largest_move_of_a_host_atom_angstrom": {"within 5 Å": 0.02, "beyond": 0.01}, "hirshfeld_spins": {"Si177": 0.59}, "hyperfine_couplings_MHz": [{"atom": "Si177", "isotope": "Si-29", "isotropic": -592.8, "principal_values": [-737.1, -521.0, -520.4]}, {"atom": "C161", "isotope": "C-13", "isotropic": 28.4, "principal_values": [23.0, 23.3, 39.0]}, {"atom": "Si146", "isotope": "Si-29", "isotropic": -29.5, "principal_values": [-34.9, -27.2, -26.3]}, {"atom": "Si149", "isotope": "Si-29", "isotropic": -29.6, "principal_values": [-34.9, -27.3, -26.6]}], "localised_orbitals": [{"eV": 0.98, "spin": "up", "filling": 1.0, "share_on_the_near_atoms": 0.86, "largest_shares": {"Si177": 0.51, "C161": 0.08}}, {"eV": 3.31, "spin": "down", "filling": 0.0, "share_on_the_near_atoms": 0.78, "largest_shares": {"Si177": 0.43}}], "included_correction_for_periodic_images_eV": 0.0}], "passivated_in_HSE06": [{"charge": "0", "net_spin_moment_mu_B": 0, "atoms": [{"atom": "Si177", "bonds_angstrom": {"H183": 1.479, "C163": 1.894, "C161": 1.897, "C164": 1.9}, "bond_angles_degrees": [107.4, 108.7, 109.3, 110.0, 110.1, 111.3], "iao_charge": 0.9, "iao_charge_in_the_clean_stack": 0.9}, {"atom": "H183", "bonds_angstrom": {"Si177": 1.479}, "iao_charge": -0.11, "iao_charge_in_the_clean_stack": -0.11}], "distances_across_the_defect_angstrom": {"Si177–H183": 1.48}, "largest_move_of_a_host_atom_angstrom": {"within 5 Å": 0.0, "beyond": 0.0}, "included_correction_for_periodic_images_eV": 0.0, "near_atoms_angstrom": {"H183": [0.01, 0.0, 0.74], "Si177": [-0.01, 0.0, -0.74], "C161": [-1.74, -0.54, -1.29], "C164": [0.4, 1.75, -1.37], "C163": [1.29, -1.2, -1.41], "N186": [2.8, -0.48, 0.96], "Si179": [2.97, -0.68, -0.75], "Si176": [0.96, -2.93, -0.79], "O232": [1.26, -2.81, 0.83], "Si180": [2.09, 2.29, -0.76], "Si174": [-3.02, 0.72, -0.78], "O251": [1.84, 2.48, 0.87], "Si169": [-0.88, 2.99, -0.76], "Si173": [-2.16, -2.3, -0.65], "Si210": [2.29, -1.94, 1.72], "Si146": [-1.72, -0.51, -3.21], "Si149": [0.41, 1.74, -3.25], "O226": [1.52, -1.49, 3.04], "Si148": [1.28, -1.21, -3.27]}}], "hydrogen's_vibrations_in_r²SCAN": {"charge": "0", "stretches_with_only_that_bond's_atoms_moving_per_cm": [{"bond": "Si177–H183", "length_angstrom": 1.481, "with_H": {"harmonic": 2224, "anharmonic_fundamental": 2157}, "with_D": {"harmonic": 1600, "anharmonic_fundamental": 1565}}], "harmonic_modes_of_its_H_with_all_other_atoms_held_per_cm": [774, 806, 2190], "their_zero_point_energy_eV": {"H": 0.234, "D": 0.165}}, "run_times": ["r²SCAN relaxation in our DFT code, 25 runs (282 to 284 atoms): 41 to 168 s each on 16 vCPUs (AMD EPYC).", "search of the defect's forms with the learned potential PET-MAD, 4 runs (282 to 284 atoms): 247 to 948 s each on 16 vCPUs (AMD EPYC).", "r²SCAN single point with a search for lower states in our DFT code, 8 runs (282 to 284 atoms): 96 to 151 s each on 16 vCPUs (AMD EPYC).", "r²SCAN rough single points on the proposed forms in our DFT code, 10 runs (282 to 284 atoms): 16 to 108 s each on 16 vCPUs (AMD EPYC, Intel Xeon).", "HSE06 relaxation in our DFT code, 6 runs (283 to 284 atoms): 188 to 584 s each on 16 vCPUs (AMD EPYC).", "HSE06 single point with a search for lower states in our DFT code, 2 runs (283 to 284 atoms): 33 to 34 s each on one H100.", "HSE06 relaxation in our DFT code, 5 runs (282 to 284 atoms): 13 to 24 s each on one H200.", "HSE06 single point with a search for lower states in our DFT code, 6 runs (282 to 284 atoms): 28 to 41 s each on one H200.", "HISS single point with a search for lower states in our DFT code, 5 runs (282 to 283 atoms): 43 to 56 s each on one H200.", "TASK single point with a search for lower states in our DFT code, 4 runs (282 to 283 atoms): 86 to 167 s each on 16 vCPUs (AMD EPYC).", "relaxations with a learned potential, and not DFT, 7 runs (283 to 284 atoms): 6 to 12 s each on one shared H100.", "r²SCAN displacements of hydrogen in our DFT code (283 atoms): 221 s on 16 vCPUs (AMD EPYC).", "HSE06 relaxation in our DFT code (284 atoms): 18 s on one H100."]}